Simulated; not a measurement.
{"formula": "SrZn2F6", "space_group": "P-31m", "property": "refractive index and optical absorption", "method": {"name": "r²SCAN by independent particles, moved to HSE06's gap, without excitons, local fields, phonons or spin–orbit coupling", "program": "dft", "known_error": "In our tests on 54 crystals with direct gaps over 1.2 eV, it missed the refractive index measured below the gap by 3% on average, while Abbe numbers were about a quarter too high, and absorption near the edge was often only half the measured."}, "notes": ["The onsets rest on HSE06's gap, which is too narrow in such halides, and leave out excitons, which lower a real edge and so take back part of that error. In our tests on five, that gap lay from 1.5 eV under the measured edge of absorption to 0.3 above it.", "The remaining notes are on the crystal's structure and ground state.", "The gap of a halide in r²SCAN is typically 25 to 35% too narrow, by our tests."], "structure": {"cell": {"a": 5.308, "c": 5.215}, "sites": [["Sr", "1a", 0, 0, 0], ["Zn", "2d", "1/3", "2/3", 0.5], ["F", "6k", 0.3648, 0, 0.2853]], "relaxed_in": "r²SCAN", "starting_structure": "a calculated one from the Alexandria database"}, "values": {"refractive_index_at_long_wavelengths": 1.45, "electronic_permittivity": 2.1, "refractive_index_at_589_nm": 1.45, "refractive_index_at_589_nm_by_polarisation": {"across c": 1.46, "along c": 1.45}, "birefringence_at_long_wavelengths": 0.007, "birefringence_at_589_nm": 0.007, "abbe_number": 98, "onset_of_direct_absorption_at_1_per_μm_eV": 7.95, "onset_above_band_gap_eV": 0.82, "onset_of_direct_absorption_at_10_per_μm_eV": 8.93, "direct_absorption_at_589_nm_per_μm": 0, "efficiency_of_an_ideal_solar_cell_0.5_μm_thick_by_direct_absorption_percent": 0.0}, "ground_state": {"method": "r²SCAN", "program": "dft", "energy_above_hull_meV_per_atom": 13, "magnetic_order": "none"}, "notes_on_the_results": {"notes": ["Every transition is moved up by 1.79 eV, which makes the least direct gap 7.36 eV, as in HSE06. The band gap in HSE06 is 7.13 eV, and without phonons nothing is absorbed between the two.", "The transition across r²SCAN's least direct gap, at Γ, is forbidden or nearly so: its Kane energy 2|p|²/m is under 0.01 eV. The first transition at that point whose mean Kane energy is 1 eV or more lies 1.14 eV higher.", "Direct absorption that is under 1 per μm, but can still matter in a thick piece, begins at the least direct gap of 7.36 eV.", "Some polarisation reaches 1 per μm at 7.84 eV, and at 8.44 eV all of them do, a spread of 0.60 eV. By axis, it is first reached at 7.84 eV across c and 8.44 eV along c.", "Up to 14 eV, the mean ε₂, smoothed, has peaks of 1.5 at 11.6 eV, 1.7 at 12.9 eV and 1.6 at 13.5 eV."]}, "run_times": {"this_property": ["HSE06 single point with band energies (9 atoms, 4×4×4 k-mesh, bands at 1 k-point): 9 s on 16 vCPUs (AMD EPYC).", "r²SCAN single point with independent-particle optics, 2 runs (9 atoms, 150 k-points): 9 s (1 k-point for the optics, 25 empty bands) and 1.9 min (35 empty bands) on 4 vCPUs (AMD EPYC).", "Together these used 11 vCPU-minutes."]}}